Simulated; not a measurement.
{"material": "amorphous SiO₂/largely crystalline HfO₂ with an oxide layer of 75% Zr and 25% Sc", "family": "dipole layers between amorphous silica and largely crystalline hafnia", "design": {"dopant": "Zr", "codopant": "Sc", "share": 25}, "added_cations_1e14_per_cm2": {"Sc": 1.81, "Zr": 5.44}, "method": "Learned potentials made this structure. NEP89 quenched the two films, and PET-MAD relaxed them, and then, with every mass set to 25 u, melted the middle of the stack at 5000 K, held it at 3200 K for 4.5 ps, cooled it to 1400 K in 9 ps and then to 100 K, and relaxed it. r²SCAN at 500 eV (PAW, Γ point, dipole correction) then relaxed it for up to 12 steps, towards 0.12 eV/Å. Atoms tagged 0 stayed where the potentials put them, and those tagged 2 moved as one body. The undoped stacks' and crystalline oxides' values were calculated beforehand in the DFT code, with the same PAW files. A threshold shift is the vacuum step of a blank, which is the same stack with a layer of HfO₂, less this stack's.", "check_against_measurements": "This method missed its check: for six elements, differences between mean shifts were 0.32 V off, where 0.25 was allowed and predicting no change gives 0.44. That supports a large change's direction, and not its size. The other quantities are unchecked. Measured with Sc alone, in other stacks: −0.05 V for a whole film of its oxide, with fixed charge taken out (Adachi et al., ECS Transactions 11(4), 157, 2007). No measured shift was compared for Zr.", "limits": "There is no silicon channel, gate metal or fixed charge, and the layer was put at the interface by hand. The potentials have no explicit long-range electrostatics. PET-MAD's energies favour large dipoles more than r²SCAN's do, so it probably exaggerates differences between layers. The slab's free faces can set its gap. The melt's height is fixed by an assumed volume for each oxide, which the added thickness mostly repeats.", "note": "This is one small glass. Its step scatters from glass to glass by 0.6 to 1.2 V, depending on the layer, so only the mean of many is a prediction. A state's shares are as the DFT code divides it among the atoms, and another division would give other shares.", "zero_of_the_shifts": "The blank only adds HfO₂ to HfO₂, which should shift nothing, yet its vacuum step lies 0.26 ± 0.05 V from that of the stack with no layer, for an unknown cause. So the zero of these shifts is unsure by about that much, and those from the blank were mostly more negative than the measured ones. This layer's mean shift is negative from the blank and positive from the stack with no layer, so the calculation doesn't show which way it moves a threshold.", "threshold_shift_of_all_cells_V": {"mean": -0.095, "standard_error": 0.066, "cells": 127, "mean_from_the_stack_with_no_layer": 0.167}, "r2SCAN": {"vacuum_step_hafnia_less_silica_eV": -1.077, "slab_gap_eV": 3.949, "highest_filled_state_shares": {"O": 0.94, "Si": 0.0, "Hf": 0.05, "Sc": 0.0, "Zr": 0.0}, "lowest_empty_state_shares": {"O": 0.37, "Si": 0.02, "Hf": 0.17, "Sc": 0.01, "Zr": 0.43}, "threshold_shift_V": 0.303, "largest_force_left_eV_per_angstrom": 0.354, "dopants": {"Sc": {"effective_coordination_number": 5.51, "oxygen_bond_angstrom": 2.102, "share_of_its_oxygens_on_Si": 0.1, "share_of_its_oxygens_on_Hf": 0.7}, "Zr": {"effective_coordination_number": 5.18, "oxygen_bond_angstrom": 2.075, "share_of_its_oxygens_on_Si": 0.31, "share_of_its_oxygens_on_Hf": 0.58}}, "Si_O_Si_bridges": 43, "oxygens_on_one_Si": 10, "O_O_bonds": 0}, "structure_from_the_learned_potentials": {"cell_angstrom": [10.5, 10.5, 29.0], "elements": "O O O O O O Si O O O O Si O Si O O O O O O Si Si O O O Si O O Si Si O O Si O O O Si Si O O O Si O Si O Si O O O O O Si Si Si O O Si Si O Si O Si O Si O O O Si O O O Si O O O Hf O O O Hf Hf Hf O O O Hf Hf O O O O O O O O O O O Hf O O Hf O Hf O Hf O O Hf Hf O O Hf O O Hf Hf Hf O O O O O Hf Hf Hf O O O O O O Hf O O O Hf Hf O O Hf Hf O O Sc O O O Zr O O O O O Zr Zr O Sc Zr Zr O O O O Zr O O", "tags": "10001101011011010100010001101011110100110100101110011000110110110010001012112222121121221212222111111221211221212112211222212111121221121112221211111111111111111111111", "positions_angstrom": [[1.189, 7.333, 12.869], [0.661, 9.747, 8.117], [6.392, 0.08, 5.852], [7.056, 6.276, 7.742], [9.183, 0.893, 11.621], [6.678, 4.409, 9.74], [3.548, 4.322, 8.364], [2.311, 9.642, 18.091], [1.014, 5.761, 5.494], [1.897, 8.16, 9.448], [5.292, 8.796, 13.297], [2.032, 4.522, 5.793], [4.18, 6.847, 11.8], [6.414, 9.353, 9.88], [0.21, 8.219, 5.999], [8.645, 2.062, 9.388], [8.786, 9.761, 6.842], [3.638, 5.349, 9.614], [6.623, 9.384, 8.266], [3.448, 2.837, 9.011], [7.683, 5.137, 8.673], [4.389, 8.478, 11.975], [4.848, 4.446, 7.394], [6.923, 8.059, 5.916], [3.56, 4.6, 5.141], [0.548, 7.196, 9.302], [5.061, 4.384, 11.737], [0.083, 6.417, 7.905], [1.742, 9.804, 9.285], [8.781, 2.547, 7.866], [7.244, 8.11, 10.498], [2.581, 4.725, 12.014], [9.709, 1.596, 16.369], [2.927, 9.163, 12.207], [0.452, 0.403, 5.738], [0.245, 2.568, 15.573], [10.4, 6.648, 6.295], [6.131, 1.59, 6.419], [0.676, 6.15, 10.562], [9.183, 7.136, 12.001], [1.228, 3.154, 5.344], [0.136, 6.399, 12.106], [7.602, 1.926, 6.978], [0.953, 1.858, 6.305], [9.778, 8.172, 9.682], [5.069, 4.354, 5.788], [8.599, 5.919, 9.754], [4.958, 9.093, 10.566], [7.113, 2.578, 11.513], [2.431, 1.623, 6.914], [10.278, 2.245, 7.359], [0.263, 0.608, 11.782], [7.968, 1.459, 10.731], [3.51, 1.493, 8.107], [5.62, 2.829, 5.467], [5.017, 1.381, 7.573], [8.634, 7.35, 10.49], [6.651, 4.133, 11.385], [8.871, 6.285, 5.809], [3.852, 5.357, 11.226], [1.028, 0.128, 10.456], [7.275, 6.494, 6.15], [7.48, 4.966, 12.477], [1.624, 8.869, 13.139], [2.263, 4.556, 7.405], [8.531, 4.134, 7.734], [6.955, 0.265, 10.405], [10.399, 9.663, 6.671], [6.222, 5.468, 5.395], [3.064, 0.186, 8.916], [0.411, 9.885, 12.816], [7.186, 9.444, 6.731], [2.038, 4.445, 18.362], [4.09, 10.194, 23.847], [9.246, 9.737, 18.299], [9.237, 8.16, 19.775], [9.327, 2.547, 21.845], [7.586, 7.754, 23.801], [7.592, 10.196, 23.849], [5.838, 3.795, 23.429], [9.481, 3.11, 19.765], [7.589, 1.136, 22.324], [0.678, 1.385, 20.153], [7.572, 1.407, 19.999], [4.088, 2.501, 23.796], [0.606, 0.218, 18.513], [4.093, 6.381, 22.323], [9.34, 0.017, 22.035], [4.064, 6.679, 20.217], [4.087, 4.944, 23.855], [4.008, 9.225, 19.902], [2.333, 2.541, 21.844], [0.593, 4.94, 23.859], [9.334, 7.795, 21.844], [5.842, 0.018, 22.032], [7.612, 3.955, 19.948], [9.541, 4.668, 18.43], [5.992, 4.193, 18.071], [1.914, 3.542, 16.483], [5.774, 6.761, 18.199], [0.61, 7.871, 16.919], [5.842, 9.046, 23.421], [5.835, 2.544, 21.841], [5.902, 2.849, 19.69], [7.588, 4.945, 23.859], [2.266, 2.933, 19.788], [10.381, 5.046, 12.981], [0.583, 2.498, 23.8], [9.336, 3.795, 23.434], [5.81, 8.052, 19.753], [5.841, 5.265, 22.039], [4.087, 1.4, 20.083], [7.589, 6.384, 22.329], [8.076, 1.608, 16.331], [10.271, 0.054, 16.26], [2.343, 9.043, 23.422], [0.593, 6.378, 22.327], [7.412, 0.182, 18.409], [7.53, 9.241, 19.986], [2.349, 7.79, 21.837], [7.582, 2.502, 23.802], [4.096, 7.751, 23.795], [9.341, 5.268, 22.047], [2.31, 8.1, 19.767], [4.089, 1.132, 22.322], [0.495, 5.997, 17.945], [0.572, 6.75, 19.974], [0.58, 9.249, 19.937], [0.633, 3.903, 20.387], [0.598, 7.749, 23.794], [2.291, 1.795, 17.957], [2.341, 5.263, 22.037], [9.34, 9.047, 23.427], [5.791, 1.599, 17.976], [7.612, 6.709, 20.183], [0.591, 10.19, 23.852], [9.261, 8.572, 16.341], [4.103, 0.191, 18.415], [4.127, 3.944, 19.854], [2.338, 0.015, 22.033], [0.588, 1.13, 22.326], [2.339, 3.794, 23.429], [4.249, 9.553, 16.34], [5.842, 7.793, 21.837], [6.677, 3.13, 16.407], [3.895, 7.058, 15.425], [6.178, 6.436, 14.714], [0.897, 5.155, 16.184], [4.182, 5.44, 18.458], [2.648, 6.943, 18.077], [0.957, 1.966, 12.321], [5.792, 9.593, 18.354], [7.929, 4.662, 16.123], [2.722, 3.673, 14.553], [1.349, 3.68, 13.123], [7.981, 5.63, 14.383], [7.295, 9.126, 16.158], [7.641, 5.488, 18.458], [2.586, 8.304, 16.352], [4.436, 5.07, 14.763], [9.893, 1.914, 18.025], [8.98, 7.161, 17.952], [5.768, 3.687, 14.775], [8.982, 7.248, 14.905], [5.596, 8.41, 15.246], [3.838, 4.559, 16.577], [1.915, 9.051, 14.685]]}, "structure_after_r2SCAN": {"cell_angstrom": [10.5, 10.5, 29.0], "elements": "O O O O O O Si O O O O Si O Si O O O O O O Si Si O O O Si O O Si Si O O Si O O O Si Si O O O Si O Si O Si O O O O O Si Si Si O O Si Si O Si O Si O Si O O O Si O O O Si O O O Hf O O O Hf Hf Hf O O O Hf Hf O O O O O O O O O O O Hf O O Hf O Hf O Hf O O Hf Hf O O Hf O O Hf Hf Hf O O O O O Hf Hf Hf O O O O O O Hf O O O Hf Hf O O Hf Hf O O Sc O O O Zr O O O O O Zr Zr O Sc Zr Zr O O O O Zr O O", "tags": "10001101011011010100010001101011110100110100101110011000110110110010001012112222121121221212222111111221211221212112211222212111121221121112221211111111111111111111111", "positions_angstrom": [[1.196, 7.493, 12.817], [0.661, 9.747, 8.117], [6.392, 0.08, 5.852], [7.056, 6.276, 7.742], [9.315, 1.089, 11.746], [6.613, 4.373, 9.64], [3.548, 4.322, 8.364], [2.869, 9.047, 17.63], [1.014, 5.761, 5.494], [1.9, 8.184, 9.444], [5.575, 8.699, 13.094], [2.032, 4.522, 5.793], [4.359, 6.912, 11.585], [6.552, 9.271, 9.864], [0.21, 8.219, 5.999], [8.699, 2.055, 9.391], [8.786, 9.761, 6.842], [3.626, 5.288, 9.66], [6.623, 9.384, 8.266], [3.448, 2.837, 9.011], [7.683, 5.137, 8.673], [4.549, 8.506, 11.84], [4.848, 4.446, 7.394], [6.923, 8.059, 5.916], [3.56, 4.6, 5.141], [0.573, 7.196, 9.297], [5.162, 4.435, 11.816], [0.083, 6.417, 7.905], [1.736, 9.827, 9.292], [8.781, 2.547, 7.866], [7.219, 7.903, 10.428], [2.749, 4.942, 12.29], [10.34, 1.12, 15.917], [3.084, 9.184, 12.034], [0.452, 0.403, 5.738], [0.904, 2.054, 15.111], [10.4, 6.648, 6.295], [6.131, 1.59, 6.419], [0.759, 6.153, 10.553], [9.24, 7.066, 11.972], [1.228, 3.154, 5.344], [0.244, 6.413, 12.099], [7.602, 1.926, 6.978], [0.953, 1.858, 6.305], [9.773, 8.128, 9.677], [5.069, 4.354, 5.788], [8.662, 5.824, 9.735], [5.063, 9.212, 10.47], [6.932, 2.391, 11.336], [2.431, 1.623, 6.914], [10.278, 2.245, 7.359], [0.412, 0.792, 11.807], [8.086, 1.407, 10.739], [3.51, 1.493, 8.107], [5.62, 2.829, 5.467], [5.017, 1.381, 7.573], [8.665, 7.248, 10.476], [6.68, 3.994, 11.235], [8.871, 6.285, 5.809], [3.899, 5.409, 11.257], [1.003, 0.178, 10.437], [7.275, 6.494, 6.15], [7.767, 4.74, 12.118], [1.836, 8.972, 13.051], [2.263, 4.556, 7.405], [8.531, 4.134, 7.734], [7.352, 0.018, 10.453], [10.399, 9.663, 6.671], [6.222, 5.468, 5.395], [3.064, 0.186, 8.916], [0.693, 10.109, 12.884], [7.186, 9.444, 6.731], [2.641, 3.865, 17.828], [4.725, 9.573, 23.337], [9.865, 9.17, 17.868], [9.836, 7.567, 19.292], [9.962, 1.926, 21.336], [8.222, 7.133, 23.292], [8.228, 9.576, 23.34], [6.473, 3.174, 22.92], [10.105, 2.546, 19.276], [8.224, 0.516, 21.815], [1.348, 0.796, 19.654], [8.205, 0.84, 19.457], [4.723, 1.88, 23.287], [1.191, -0.376, 18.048], [4.728, 5.76, 21.814], [9.975, -0.604, 21.526], [4.688, 6.076, 19.706], [4.722, 4.324, 23.345], [4.58, 8.628, 19.442], [2.968, 1.92, 21.334], [1.228, 4.32, 23.35], [9.97, 7.174, 21.334], [6.477, -0.603, 21.522], [8.249, 3.39, 19.451], [10.194, 4.096, 17.915], [6.611, 3.637, 17.612], [2.742, 2.85, 16.057], [6.385, 6.22, 17.674], [1.185, 7.195, 16.273], [6.477, 8.425, 22.912], [6.47, 1.924, 21.332], [6.551, 2.256, 19.189], [8.223, 4.325, 23.349], [2.901, 2.365, 19.314], [10.534, 5.046, 12.969], [1.218, 1.878, 23.29], [9.972, 3.175, 22.924], [6.416, 7.472, 19.265], [6.476, 4.644, 21.53], [4.717, 0.82, 19.614], [8.225, 5.764, 21.82], [8.724, 1.234, 15.848], [10.828, -0.446, 15.854], [2.978, 8.422, 22.912], [1.228, 5.758, 21.817], [7.974, -0.427, 17.84], [8.132, 8.65, 19.468], [2.984, 7.169, 21.328], [8.217, 1.882, 23.292], [4.732, 7.131, 23.285], [9.976, 4.648, 21.537], [2.906, 7.495, 19.26], [4.724, 0.511, 21.812], [1.132, 5.379, 17.373], [1.198, 6.136, 19.375], [1.18, 8.645, 19.477], [1.272, 3.322, 19.903], [1.233, 7.128, 23.284], [3.03, 1.222, 17.44], [2.976, 4.642, 21.527], [9.976, 8.427, 22.917], [6.387, 1.029, 17.456], [8.232, 6.12, 19.684], [1.226, 9.569, 23.343], [9.84, 8.073, 15.937], [4.672, -0.396, 17.963], [4.745, 3.362, 19.34], [2.973, -0.606, 21.524], [1.224, 0.51, 21.817], [2.974, 3.174, 22.92], [4.849, 8.959, 15.982], [6.477, 7.173, 21.328], [7.23, 2.653, 15.903], [4.292, 6.537, 14.792], [6.614, 6.081, 14.334], [1.593, 4.462, 15.508], [4.826, 4.877, 17.963], [3.256, 6.363, 17.546], [1.093, 2.196, 12.205], [6.351, 9.033, 17.946], [8.496, 4.201, 15.775], [3.372, 3.053, 14.099], [1.552, 3.677, 13.407], [8.377, 5.165, 14.016], [7.894, 8.851, 15.888], [8.28, 4.913, 17.94], [3.148, 7.762, 15.846], [4.924, 4.603, 14.183], [10.599, 1.404, 17.555], [9.6, 6.612, 17.468], [6.498, 3.431, 14.238], [9.245, 6.85, 14.582], [6.219, 8.011, 14.86], [4.522, 3.974, 16.082], [2.416, 9.01, 14.522]]}, "run_times": ["melt and quench of 2 cells with the learned potential PET-MAD, 64 runs (167 atoms): 2,352 to 5,204 s each on 4 vCPUs (AMD EPYC, Intel Xeon).", "r²SCAN relaxation, 128 runs (167 atoms): 99 to 1,208 s each on 16 vCPUs (AMD EPYC, Intel Xeon).", "HSE06 single point, 4 runs (167 atoms): 460 to 646 s each on 16 vCPUs (AMD EPYC)."]}